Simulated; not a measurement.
{"property": "capture of carriers at a defect's level", "host": "diamond", "formula": "C", "space_group": "Fd-3m", "defect": "Cl on a site of C", "symbol": "Cl_C", "level": "(+2/+1)", "series": ["Capture at the levels of Cl_C in diamond", "Capture at the (+2/+1) level of Cl_C in diamond, alone and with a neighbouring defect", "Capture at the (+2/+1) level of defects on a site of C in diamond", "Capture at the (+2/+1) level of Cl on a group-IV site, in several hosts"], "method": "Every value is calculated by DFT, and not measured, in our plane-wave PAW DFT code. Each is under its method's name: the screened hybrid HSE06; DD-r²SCAN, which is r²SCAN with a share of 1/ε∞ = 0.173 of unscreened exact exchange; the middle-range hybrid HISS; or plain r²SCAN, whose gap is too narrow. The cell has 216 sites, on r²SCAN's lattice, with a shifted 2×2×2 k-mesh and smooth cutoffs centred on 390 eV (HSE06, DD-r²SCAN, HISS and r²SCAN). Each charge's start came from a search of many sites, shapes and spins in r²SCAN and HSE06. HSE06 relaxed those starts. To find two states that a downhill path joins, one charge's structure is then given the other charge and relaxed. Each method relaxed both states at those spins, and followed each along the line through the minima, with closed shells kept unpolarised. Lower electronic states were searched for at both minima's structures, and not at the other points. The points take a looser SCF tolerance than the default, which moved a test's energy by under 0.2 meV. Where the carrier leaves its orbital on the defect, the difference of the two curves is extended as a straight line. Levels have Kumagai and Oba's correction (Phys. Rev. B 89, 195205), and count from that method's own band edges. Cross-sections follow Alkauskas, Yan and Van de Walle (Phys. Rev. B 90, 075202), on each method's anharmonic curves. All take HSE06's electron–phonon coupling with the bands within 26 meV of the edge, uncorrected for the cell's charge, and a point charge's Sommerfeld factor at HSE06's harmonic mean mass. That analysis is by our own code. There is no spin–orbit coupling, dispersion term, vibrational entropy or narrowing of the gap by vibrations.", "lab_check": {"result": "This kind missed most of the marks that were set before it was compared with measurements. Only its levels passed. The figures are HSE06's, mostly for Si, Ge and GaN, and no gate oxide or silicon nitride was checked.", "levels": "Passed in HSE06 and DD-r²SCAN, and missed in the other two. 55 of 57 were found, and missed by 0.13 eV on average (10% of the gap), and by up to 0.67. DD-r²SCAN's missed by 0.13, HISS's by 0.18 and r²SCAN's by 0.28. Differences within a host missed by 0.14 eV, which is 90% of their mean size, though those over 0.2 eV had the right sign in 93% of pairs. The only three in oxides (Ga₂O₃ and ZnO) were all about 0.4 eV too shallow (34 to 71% of their depth). HSE06's gaps of GaN and AlN are 8% too narrow, and the other hybrids' 5 to 16% too wide. Oxides' gaps may be further off.", "relaxation_energies": "Missed. 20 were too large by 0.17 eV on average (53% of the measured mean), as an offset and not a factor, and the other hybrids' were larger still. In GaN about 0.07 eV of that comes from how the measured ones are defined. Changes within a host were good to 28%, and those over 0.1 eV had the right sign in 96% of pairs. Ten phonon energies were 37% too low, largely as they leave out the ions beyond the cell.", "light": "Missed. All 16 energies were too low, by 0.45 eV on average (17%; DD-r²SCAN's missed by 12% and HISS's by 11%) and by up to 1.3 in ZnO, though changes over 0.2 eV within a host all had the right sign. Ten widths in GaN were within 11% on average, but their order was unreliable.", "cross_sections": "Missed badly. 30 of 44 got a value. The 16 that release under three times their relaxation energy were off by a median factor of 10, and by up to 10⁵. The other 14 were off by a median factor of about 6,000, and by up to 10¹⁰ or more, nearly all too low, as were all 7 at attractive centres.", "barriers": "Missed. The cross-sections' own had a value for only 11, which missed by 0.02 eV on average, or as much as their size. Of the 16 classical barriers on the curves, 8 were under 0.1 eV, and the rest were 0.12 to 2.3 eV. So a high barrier or a small cross-section here doesn't show that the real capture is slow."}, "known_error": "A random sample, of 69 levels of 25 defects, was repeated in HSE06 in a cell about twice as large, at one k-point. In gaps over 2 eV the levels moved by 0.3% of the gap on average, the relaxation energies by 1.5% of their mean and the barriers by 5% of theirs. In narrower gaps those were 1.3%, 7% and 27%, the last mostly in a few cases. Cross-sections typically moved under twofold, but at worst by over 10⁵ (in Ge). By the later, fuller set of those repeats, about one in nine distances between the minima, and one in seven Huang–Rhys factors, moved by 10% or more. Searching 26 crossings in all coordinates changed their barriers by about 20% of their mean, and lowered 5 by over 0.1 eV. In a small cell, VASP's HSE06 repeated 172 sums of the two relaxation energies to 0.3% of their mean in the wider gaps, and to 0.5% in the narrower. In one more it ended in another electronic state, and was 55% higher. A barrier that rests on an extended curve is rough. Searching 47 defects again, with three times the random moves, found a state that was over 0.1 eV lower at 5 of their 154 stable charges (3%), all in oxides.", "definitions": "Q is the mass-weighted distance along the straight line from the higher charge's minimum (x = 0) to the lower's (x = 1). A charge's relaxation energy is its energy at the other's structure above its own minimum. Its phonon energy is from the cell's curvature along Q about that minimum, and its Huang–Rhys factor counts the phonons in its relaxation. A barrier on the curves is the least classical energy at which the two states meet, with the carrier at its band's edge. Tunnelling or a crossing off the line can make a real activation energy far lower, and a repulsive centre's field adds to it. Marcus's is (released − λ)²/4λ, for the mean relaxation energy λ, where the two are within twofold. A capture is inverted if it releases more than the final charge's relaxation energy. Light's energies are vertical ones, between the level and that band's edge. They're given where they lie in the gap and both charges keep the carrier on the defect, and don't show that it glows. A width is at half height, for a Gaussian. It takes one vibration along the line for all those in the cell, and so is narrower than they would give wherever soft and stiff ones both take part. A cross-section is for direct capture by many phonons alone, into one final structure, and is the coefficient over √(3kT/m), with the density-of-states mass. It leaves out capture through excited or hydrogen-like states, other vibrations, Auger capture and light, so a real one can be far larger. The carrier is taken to be in its band, though many oxides trap holes by themselves. A host's atom between the sites, with an empty site beside it, has sometimes just swung aside by about 1 Å, with its bonds whole. A small v is a vacancy.", "notes_with_values_in_HSE06_unless_they_name_another_method": ["Some of these results are doubtful; see the notes after them."], "band_gap_eV": {"HSE06": 5.29, "DD-r²SCAN": 5.59, "HISS": 6.02, "r²SCAN": 4.36}, "level_above_valence_band_eV": {"HSE06": 1.21, "DD-r²SCAN": 1.23, "HISS": 1.48, "r²SCAN": 0.69}, "distance_between_the_minima_u½Å": {"HSE06": 1.06, "DD-r²SCAN": 1.07, "HISS": 1.11, "r²SCAN": 1.08}, "longest_move_of_an_atom_Å": {"HSE06": 0.17, "DD-r²SCAN": 0.18, "HISS": 0.18, "r²SCAN": 0.16}, "states": [{"charge": 2, "net_spin_μB": 1, "structure_in_HSE06": "One Cl lies on a 4-fold site of C, with 4 C at 1.73 to 2.04 Å.", "relaxation_energy_eV": {"HSE06": 0.55, "DD-r²SCAN": 0.58, "HISS": 0.64, "r²SCAN": 0.46}, "phonon_energy_meV": {"HSE06": 81, "DD-r²SCAN": 81, "HISS": 83, "r²SCAN": 76}, "Huang_Rhys_factor": {"HSE06": 6.8, "DD-r²SCAN": 7.1, "HISS": 7.7, "r²SCAN": 6.0}}, {"charge": 1, "net_spin_μB": 2, "structure_in_HSE06": "One Cl lies on a 4-fold site of C, with 4 C at 1.69 to 2.03 Å.", "relaxation_energy_eV": {"HSE06": 0.66, "DD-r²SCAN": 0.74, "HISS": 0.91, "r²SCAN": 0.54}, "phonon_energy_meV": {"HSE06": 75, "DD-r²SCAN": 77, "HISS": 78, "r²SCAN": 72}, "Huang_Rhys_factor": {"HSE06": 8.9, "DD-r²SCAN": 9.7, "HISS": 12.0, "r²SCAN": 7.5}}], "electron_capture": {"reaction": "Cl_C(+2) + e⁻ → Cl_C(+1)", "centre": "attractive", "energy_released_eV": {"HSE06": 4.08, "DD-r²SCAN": 4.35, "HISS": 4.54, "r²SCAN": 3.67}, "barrier_rests_on_an_extended_curve_in": "HSE06, DD-r²SCAN, HISS and r²SCAN", "barrier_on_the_curves_eV": {"HSE06": "over 2.5", "DD-r²SCAN": "over 2.5", "HISS": "over 2.5", "r²SCAN": "over 2.5"}, "Marcus's_barrier_eV": {"HSE06": "over 2.5", "DD-r²SCAN": "over 2.5", "HISS": "over 2.5", "r²SCAN": "over 2.5"}, "emitted_light_eV": {"HSE06": 3.42, "DD-r²SCAN": 3.61, "HISS": 3.63, "r²SCAN": 3.13}, "absorbed_light_that_frees_the_carrier_eV": {"HSE06": 4.63, "DD-r²SCAN": 4.93, "HISS": 5.18, "r²SCAN": 4.13}, "doubts_on_the_cross_section": "In HSE06 the capture releases over three times its relaxation energy, where one vibration gives far too little, and other routes usually take over. An attractive centre often captures much faster through its hydrogen-like states.", "direct_multiphonon_cross_section_at_300_K_cm²": {"HSE06": "under 1e-24", "DD-r²SCAN": "under 1e-24", "HISS": "under 1e-24", "r²SCAN": "under 1e-24"}, "in_HSE06": {"coupling_eV_per_u½Å": 0.05, "coupling_taken_at": "Cl_C(+1)", "Sommerfeld_factor_at_300_K": 34.0}}, "hole_capture": {"reaction": "Cl_C(+1) + h⁺ → Cl_C(+2)", "centre": "repulsive", "energy_released_eV": {"HSE06": 1.21, "DD-r²SCAN": 1.23, "HISS": 1.48, "r²SCAN": 0.69}, "barrier_rests_on_an_extended_curve_in": "HSE06 and DD-r²SCAN", "barrier_on_the_curves_eV": {"HSE06": "0.2 to 0.5, by where the extension begins", "DD-r²SCAN": "0.2 to 0.3, by where the extension begins", "r²SCAN": "not found, as the level stops moving"}, "Marcus's_barrier_eV": {"HSE06": 0.15, "DD-r²SCAN": 0.12, "HISS": 0.16, "r²SCAN": 0.02}, "emitted_light_eV": {"HSE06": 0.66, "DD-r²SCAN": 0.66, "HISS": 0.84, "r²SCAN": 0.23}, "its_width_at_0_K_eV": {"HSE06": 0.31, "DD-r²SCAN": 0.36, "HISS": 0.37}, "absorbed_light_that_frees_the_carrier_eV": {"HSE06": 1.88, "DD-r²SCAN": 1.98, "HISS": 2.39, "r²SCAN": 1.22}, "direct_multiphonon_cross_section_at_300_K_cm²": {"HISS": 6.8e-23}, "in_HSE06": {"coupling_eV_per_u½Å": 0.084, "coupling_taken_at": "Cl_C(+1)", "Sommerfeld_factor_at_300_K": 0.00097}}, "agreement_between_methods": {"the_level_lies": {"in the gap's lower half": "HSE06, DD-r²SCAN, HISS and r²SCAN"}, "the_electron's_capture_is": {"inverted": "HSE06, DD-r²SCAN, HISS and r²SCAN"}, "the_hole's_capture_is": {"inverted": "HSE06, DD-r²SCAN, HISS and r²SCAN"}, "range_of_λ_among_the_hybrids_as_percent_of_its_mean": 25}, "atoms_in_HSE06": {"orbital_that_takes_the_carrier": "By Löwdin's projections at x = 0.5 and one k-point, which can make like atoms differ, it has 53% on C3 (mostly p) and 19% on Cl1 (mostly p), and 2% on the half of the atoms that is furthest from the defect.", "bonds_and_near_distances_that_change_most_Å_from_+2_to_+1": ["C3–Cl1 1.729 → 2.027", "C7–C3 1.522 → 1.478", "C3–C6 1.522 → 1.478", "C2–Cl1 1.729 → 1.685", "C1–Cl1 1.729 → 1.685", "C3–C5 1.512 → 1.484"], "columns": "atom | place at x = 0, in Å from the defect's middle | move to x = 1, in Å | moments at x = 0 and 1, in μB", "nearest_atoms": ["Cl1 | 0.00 0.00 0.00 | 0.08 0.06 0.08 | 0.20 0.33", "C1 | -0.95 0.95 1.08 | 0.03 0.03 -0.01 | 0.01 0.02", "C2 | 1.08 0.95 -0.95 | -0.01 0.03 0.03 | 0.01 0.02", "C3 | -0.95 -1.08 -0.95 | -0.09 -0.12 -0.09 | 0.01 0.46", "C4 | 1.18 -1.18 1.18 | 0.02 -0.02 0.02 | 0.43 0.46", "C5 | -1.75 -0.08 -1.75 | 0.00 -0.02 0.00 | 0.01 0.03", "C6 | -1.73 -1.89 0.08 | -0.01 -0.02 -0.02 | 0.00 0.03", "C7 | 0.08 -1.89 -1.73 | -0.02 -0.02 -0.01 | 0.00 0.03"]}, "curves_in_HSE06": {"columns": "x | Q in u½Å | the cell's energy in eV above its own minimum, of Cl_C(+2) | of Cl_C(+1). Brackets mark a point that the curve leaves out, as one charge's electrons are changing their state there or before it, and a dash one that wasn't obtained.", "points": ["-1.21 | -1.28 | 2.667 | –", "-0.97 | -1.03 | 1.458 | (2.035)", "-0.70 | -0.75 | 0.652 | (1.252)", "-0.44 | -0.47 | 0.220 | (0.851)", "0.00 | 0.00 | 0.000 | (0.662)", "0.25 | 0.26 | 0.048 | 0.430", "0.50 | 0.53 | 0.169 | 0.192", "0.75 | 0.79 | 0.342 | 0.048", "1.00 | 1.06 | 0.550 | 0.000", "1.43 | 1.51 | (0.735) | 0.134", "1.91 | 2.02 | – | 0.589", "2.41 | 2.56 | – | 1.387", "2.96 | 3.14 | – | 2.587"]}, "host_crystal": {"primitive_cell_Å": ["0.0000 1.7799 -1.7799", "-1.7799 -1.7799 0.0000", "0.0000 1.7799 1.7799"], "supercell_matrix": [[-3, 0, 3], [-3, 0, -3], [-3, -6, -3]], "nearest_image_Å": 10.7, "means_over_directions_in_r²SCAN": {"optical_permittivity": 5.78, "static_permittivity": 5.78}, "masses_of_one_band_and_valley_in_HSE06": {"electron": {"density_of_states": 0.48, "harmonic_mean": 0.37}, "hole": {"density_of_states": 0.61, "harmonic_mean": 0.33}}}, "notes_on_the_results": {"notes_with_values_in_HSE06_unless_they_name_another_method": ["In the search for starts Cl_C(+1) had another spin within 0.1 eV, so its spin is undecided.", "In HSE06, DD-r²SCAN, HISS and r²SCAN the carrier changes its orbital on the defect between the minima. The curves keep to one orbital, so barriers beyond that change are less sure.", "In r²SCAN the level stops moving along the line before it reaches the valence band. An excited state, which an extended curve may follow, or other motions could still take it there, so this doesn't show that holes are captured slowly.", "In r²SCAN the carrier moves to other atoms on the way to the valence band, and the curves follow it. Its first orbital might still reach the band."]}, "run_times": ["HSE06 relaxation and search for lower electronic states in our DFT code, 3 runs (216 atoms): 23 to 37 s each on one H100.", "HSE06 in our DFT code: both charges' relaxations, the points of both curves, and the searches for lower electronic states (216 atoms): 224 s on one H100.", "HSE06 relaxation of the perfect supercell, and band edges in the primitive cell, in our DFT code (216 atoms): 9 s on one H200.", "HSE06 electron–phonon couplings with the band edges in our DFT code (216 atoms): 137 s on one H100.", "DD-r²SCAN in our DFT code: both charges' relaxations, the points of both curves, and the searches for lower electronic states (216 atoms): 256 s on one H100.", "DD-r²SCAN relaxation of the perfect supercell, and band edges in the primitive cell, in our DFT code (216 atoms): 15 s on one H200.", "HISS in our DFT code: both charges' relaxations, the points of both curves, and the searches for lower electronic states (216 atoms): 311 s on one H100.", "HISS relaxation of the perfect supercell, and band edges in the primitive cell, in our DFT code (216 atoms): 27 s on one H200.", "r²SCAN in our DFT code: both charges' relaxations, the points of both curves, and the searches for lower electronic states (216 atoms): 1,291 s on 32 vCPUs (AMD EPYC 9755).", "r²SCAN relaxation of the perfect supercell, and band edges in the primitive cell, in our DFT code (216 atoms): 27 s on 32 vCPUs (Intel Xeon)."]}